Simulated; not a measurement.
{"formula": "Sr2GaSbSe5", "space_group": "Cmc2_1", "property": "phonon spectrum", "method": {"name": "harmonic phonons by finite displacements in r²SCAN+rVV10", "program": "The DFT code for the forces and phonopy 4.13 for the dynamical matrices, with our own scripts for the force constants, their interpolation and the sums", "known_error": "In our tests of r²SCAN on insulators without moments, the highest optical frequency at Γ, without any longitudinal shift, was typically 1.3% from the measured one (91 crystals) and the entropy at 298 K 1.2% (62), with nine in ten within about 6 and 4%, but one soft polar mode was 30% too low. Those tests had phonopy's usual interpolation, and not this one, which hasn't been tested against measurement. It's least sure for the softest sound waves, which it can make too stiff or too soft, and so for the displacements, above all in layers, chains or molecules."}, "notes": ["The force constants are from frozen waves at 6 distinct wavevectors, on a superlattice that is at least 8 Å across.", "The LO–TO splitting is from Born charges and ε∞ found by perturbation theory with r²SCAN.", "The optical frequencies at Γ are without the shift of the longitudinal modes.", "On a superlattice under 10 Å across the displacements may be off by 5% or more, since it has few of the long waves on which they rest.", "The sums over the modes are given whether or not the crystal survives to each temperature, and leave out anharmonicity and thermal expansion.", "An instability between the calculated wavevectors could be missed, as could a weak one to a uniform strain.", "The Debye temperature is that of a Debye spectrum with the same mean frequency, and can lie far from the usual one, which rests on the sound waves.", "Wavevectors q are in the reciprocal axes of the conventional cell. After ≡ comes the shortest equivalent one.", "The values leave out spin–orbit coupling.", "The remaining notes are on the crystal's structure and ground state.", "Without spin–orbit coupling, a narrow gap in r²SCAN+rVV10 of a compound of Sb, Te, Hg or Tl can be too wide as well as too narrow."], "values": {"has_imaginary_modes": false, "highest_frequency_cm-1": 282, "optical_frequencies_at_gamma_cm-1": [20, 42, 47, 49, 50, 55, 64, 64, 67, 68, 69, 71, 71, 75, 80, 85, 86, 91, 96, 100, 100, 108, 112, 115, 124, 127, 127, 128, 131, 132, 137, 138, 143, 144, 147, 150, 153, 159, 168, 170, 181, 182, 184, 192, 193, 198, 198, 230, 233, 270, 281], "highest_longitudinal_frequency_at_gamma_cm-1": 282, "frequencies_at_zone_boundary_cm-1": {"q = (0, 0, 1/2)": [22, 22, 31, 31, 40, 40, 48, 48, 55, 55, 66, 66, 66, 66, 76, 76, 78, 78, 88, 88, 90, 90, 97, 97, 115, 115, 124, 124, 124, 124, 131, 131, 133, 133, 145, 145, 145, 145, 155, 155, 165, 165, 181, 181, 186, 186, 193, 193, 198, 198, 232, 232, 280, 280], "q = (1, 0, 1/2) ≡ (0, 1, 1/2)": [26, 26, 44, 44, 44, 44, 50, 50, 59, 59, 59, 59, 66, 66, 77, 77, 79, 79, 85, 85, 91, 91, 92, 92, 116, 116, 119, 119, 124, 124, 127, 127, 133, 133, 145, 145, 150, 150, 156, 156, 163, 163, 177, 177, 184, 184, 198, 198, 204, 204, 237, 237, 277, 277], "q = (1, 0, 0) ≡ (0, 1, 0)": [27, 31, 37, 38, 40, 47, 47, 48, 49, 57, 64, 65, 68, 70, 74, 76, 77, 78, 85, 90, 90, 91, 96, 98, 112, 114, 116, 119, 120, 129, 132, 134, 135, 135, 143, 144, 145, 147, 155, 156, 163, 164, 170, 181, 184, 186, 198, 198, 203, 206, 238, 242, 270, 282], "q = (1/2, 1/2, 0)": [45, 51, 54, 56, 63, 68, 70, 71, 72, 73, 76, 76, 79, 86, 86, 88, 94, 94, 96, 98, 100, 101, 107, 108, 115, 116, 119, 122, 124, 130, 134, 135, 141, 145, 148, 148, 152, 152, 155, 155, 155, 159, 164, 169, 180, 182, 189, 189, 214, 215, 216, 218, 259, 261], "q = (1/2, 1/2, 1/2)": [48, 48, 54, 54, 65, 65, 70, 70, 73, 73, 78, 78, 81, 81, 89, 89, 91, 91, 97, 97, 101, 101, 104, 104, 118, 118, 123, 123, 128, 128, 132, 132, 146, 146, 148, 148, 151, 151, 154, 154, 157, 157, 167, 167, 181, 181, 189, 189, 215, 215, 216, 216, 260, 260]}, "dispersion_cm-1": {"(ζ, 0, 0)": {"ζ = 0": [0, 0, 0, 20, 42, 47, 50, 55, 64, 64, 66, 67, 69, 71, 71, 75, 80, 85, 86, 91, 96, 99, 100, 106, 108, 112, 115, 124, 127, 127, 128, 131, 132, 137, 138, 143, 147, 150, 153, 159, 168, 170, 171, 181, 182, 184, 192, 193, 198, 226, 230, 233, 270, 281], "ζ = 1/2*": [46, 50, 55, 57, 63, 66, 68, 72, 73, 74, 75, 78, 79, 84, 84, 88, 93, 94, 97, 99, 100, 100, 108, 109, 114, 115, 120, 123, 124, 130, 134, 134, 141, 146, 147, 148, 150, 153, 154, 154, 157, 159, 165, 169, 180, 182, 189, 189, 214, 215, 216, 218, 259, 261], "ζ = 1": [27, 31, 37, 38, 40, 47, 47, 48, 49, 57, 64, 65, 68, 70, 74, 76, 77, 78, 85, 90, 90, 91, 96, 98, 112, 114, 116, 119, 120, 129, 132, 134, 135, 135, 143, 144, 145, 147, 155, 156, 163, 164, 170, 181, 184, 186, 198, 198, 203, 206, 238, 242, 270, 282]}, "(0, ζ, 0)": {"ζ = 0": [0, 0, 0, 20, 42, 47, 49, 53, 61, 64, 64, 67, 68, 69, 71, 71, 75, 85, 85, 86, 91, 97, 100, 100, 108, 113, 115, 124, 127, 128, 130, 131, 132, 138, 142, 143, 144, 147, 150, 159, 165, 168, 170, 181, 184, 188, 192, 198, 198, 205, 233, 244, 270, 282], "ζ = 1/2*": [17, 21, 26, 32, 43, 44, 48, 50, 55, 57, 64, 64, 69, 70, 74, 77, 80, 81, 85, 85, 89, 92, 99, 101, 109, 114, 115, 120, 123, 128, 131, 132, 137, 137, 138, 143, 145, 148, 152, 158, 164, 167, 170, 181, 185, 185, 198, 198, 198, 206, 235, 243, 270, 282], "ζ = 1": [27, 31, 37, 38, 40, 47, 47, 48, 49, 57, 64, 65, 68, 70, 74, 76, 77, 78, 85, 90, 90, 91, 96, 98, 112, 114, 116, 119, 120, 129, 132, 134, 135, 135, 143, 144, 145, 147, 155, 156, 163, 164, 170, 181, 184, 186, 198, 198, 203, 206, 238, 242, 270, 282]}, "(0, 0, ζ)": {"ζ = 0": [0, 0, 0, 22, 42, 47, 49, 50, 55, 64, 67, 68, 68, 71, 71, 73, 75, 80, 86, 88, 91, 96, 100, 104, 108, 112, 115, 124, 127, 127, 130, 132, 133, 137, 138, 143, 144, 147, 153, 157, 162, 170, 181, 182, 182, 190, 192, 193, 198, 198, 230, 234, 278, 281], "ζ = 1/4*": [12, 17, 21, 26, 40, 44, 47, 50, 56, 60, 65, 66, 67, 69, 73, 74, 77, 80, 86, 88, 90, 96, 96, 100, 112, 114, 118, 124, 127, 128, 128, 131, 133, 137, 140, 144, 145, 147, 154, 156, 163, 168, 180, 182, 184, 189, 193, 193, 198, 198, 231, 233, 278, 281], "ζ = 1/2": [22, 22, 31, 31, 40, 40, 48, 48, 55, 55, 66, 66, 66, 66, 76, 76, 78, 78, 88, 88, 90, 90, 97, 97, 115, 115, 124, 124, 124, 124, 131, 131, 133, 133, 145, 145, 145, 145, 155, 155, 165, 165, 181, 181, 186, 186, 193, 193, 198, 198, 232, 232, 280, 280]}}, "density_of_states": {"bin_width_cm-1": 20, "percent_of_modes": [0, 2, 8, 14, 14, 11, 12, 14, 6, 6, 5, 2, 0, 3, 0]}, "mean_frequency_cm-1": 125, "mean_frequency_by_element_cm-1": {"Sr": 104, "Ga": 171, "Sb": 106, "Se": 128}, "debye_temperature_of_the_mean_frequency_K": 240, "widest_gap_cm-1": 15, "branch_groups": [{"branches": 52, "range_cm-1": [0, 244], "kinetic_energy_percent": {"Se": 56, "Sr": 23, "Sb": 12}}, {"branches": 2, "range_cm-1": [259, 282], "kinetic_energy_percent": {"Ga": 59, "Se": 40}}], "zero_point_energy_meV_per_atom": 23.3, "vibrational_free_energy_meV_per_atom": {"50 K": 22, "100 K": 16, "200 K": -9, "298 K": -46, "600 K": -203, "1000 K": -471}, "vibrational_entropy_J_per_K_mol_atoms": {"50 K": 6.1, "100 K": 16.5, "200 K": 31.3, "298 K": 40.7, "600 K": 57.8, "1000 K": 70.5}, "isochoric_heat_capacity_J_per_K_mol_atoms": {"50 K": 10.8, "100 K": 18.9, "200 K": 23.1, "298 K": 24.1, "600 K": 24.7, "1000 K": 24.9}, "isochoric_specific_heat_at_298_K_J_per_g_K": 0.284, "mean_on_site_force_constant_N_per_m": {"Sr": 64, "Ga": 145, "Sb": 101, "Se": 89}, "rms_displacement_along_one_axis_at_298_K_Å": {"Sr": 0.116, "Ga": 0.104, "Sb": 0.11, "Se": 0.109}, "rms_displacement_along_one_axis_at_0_K_Å": {"Sr": 0.047, "Ga": 0.044, "Sb": 0.041, "Se": 0.045}, "rms_displacement_by_axis_at_298_K_Å": {"Sr": {"a": 0.094, "b": 0.128, "c": 0.122}, "Ga": {"a": 0.097, "b": 0.106, "c": 0.11}, "Sb": {"a": 0.104, "b": 0.105, "c": 0.121}, "Se": {"a": 0.101, "b": 0.113, "c": 0.112}}}, "structure": {"cell": {"a": 4.092, "b": 18.335, "c": 12.836}, "sites": [["Sr", "4a", 0, 0.1137, 0], ["Sr", "4a", 0, 0.1254, 0.3597], ["Ga", "4a", 0, 0.4445, 0.2582], ["Sb", "4a", 0, 0.2075, 0.655], ["Se", "4a", 0, 0.0323, 0.6548], ["Se", "4a", 0, 0.2863, 0.0054], ["Se", "4a", 0, 0.3176, 0.3183], ["Se", "4a", 0, 0.3506, 0.6782], ["Se", "4a", 0, 0.4943, 0.9204]], "relaxed_in": "r²SCAN+rVV10", "starting_structure": "a calculated one from the Alexandria database"}, "ground_state": {"method": "r²SCAN+rVV10", "program": "dft", "energy_above_hull_meV_per_atom": 9, "magnetic_order": "none"}, "notes_on_the_results": {"notes": ["For the interpolation, each force constant, apart from the dipoles' part, which is summed by Ewald's method, is shared among its pair's periodic images, with weights that fall as the seventh power of their distance, and the shares are then adjusted to meet Born and Huang's conditions of rotational invariance and zero stress. That leaves the modes at the superlattice's own wavevectors as they were calculated.", "The zone's boundary is listed only where a wave doubles the cell. The softest mode there has 56% of its kinetic energy on Se, 18% on Sr and 17% on Sb, and moves the atoms mostly along b. Se moves furthest.", "The dispersion's lines are in the reciprocal axes of the conventional cell, and run from Γ up to the wave that doubles the primitive cell. A point with * is interpolated, which is least sure for the lowest branches, and can make a real mode imaginary, or an imaginary one real. At ζ = 0 the longitudinal modes have their shift for that direction. On a superlattice under 10 Å across, a low mode with * can be off by half or more, as one was in our test of HfVGe."]}, "run_times": {"this_property": ["r²SCAN+rVV10 single point, 145 runs: from 23 s (18 atoms, 128 k-points) to 5.7 min (36 atoms, 64 k-points) on 16 vCPUs, summing to 4.6 h.", "r²SCAN DFPT permittivity and Born charges with their ground state (18 atoms, 81 k-points, further k-points of its own for the field's response): 3.1 min on 16 vCPUs (Intel Xeon).", "phonopy, phonon spectrum and thermal properties from given force constants (18 atoms): 4 s on 4 vCPUs (AMD EPYC).", "phonopy, phonon spectrum and thermal properties from given force constants (18 atoms): 28 s on 1 vCPU (Intel Xeon).", "phonopy, phonon density of states from given force constants (18 atoms): 7 s on 1 vCPU (Intel Xeon).", "phonopy, phonon dispersion from given force constants (18 atoms): 1 s on 1 vCPU (Intel Xeon).", "Together these used 74 vCPU-hours."]}}